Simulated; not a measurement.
{"formula": "C10H12Br8MnN6", "space_group": "P-1", "property": "orbital make-up of the electronic states", "method": {"name": "r²SCAN+rVV10, with Löwdin's projections of the states", "program": "our DFT code", "known_error": "In our tests on 61 crystals, our DFT code and VASP agreed within 0.05 eV on a centre and 1 point on a share nine times in ten, but another choice of orbitals often changes a share by 10 to 60% of itself, and typically moves a centre by 0.1 eV, or by 0.3 for an early metal's d and 0.7 for a metal's p."}, "notes": ["Our DFT code projects the states on free atoms' orbitals, made orthogonal by Löwdin's method, and our own script averages over energy, so counts and shares are approximate.", "A shell's centre is the mean energy of the middle 80% of its filled states, over all its element's atoms, and its marks are the means around their 10% and 90% points. Its count includes its share of the bonds, so a formally empty shell has one too.", "Energies are from the valence-band top, and states are counted down to −12 eV. A shell may have gaps between its marks, so its centre is a mean and needn't be a level. Weight in a distant band can pull a mark far out, and the centre too.", "The shares of the highest filled and the lowest empty state are means over any states that are degenerate with them. Those within 0.3 eV can differ, since a flatter band nearby can outweigh that state.", "The rest of the states lies in shells that aren't named, such as most elements' outer s, or in no orbital, as between the atoms. Most metals' empty p shells aren't projected on, so their neighbours' counts and shares take in part of that weight.", "These states are calculated without spin–orbit coupling, which would split Br 4p.", "The remaining notes are on the crystal's structure and ground state.", "Without a U, the gap in r²SCAN+rVV10 of a compound with moments on an open d shell can be several times too narrow.", "r²SCAN+rVV10 can choose the wrong magnetic order, or give one to a crystal that really has none."], "caution": "Some of these results are doubtful; see the notes after them.", "structure": {"cell": {"a": 8.794, "b": 10.553, "c": 13.71, "alpha": 71.95, "beta": 86.64, "gamma": 66.57}, "sites": [["Mn", "2i", 0.1677, 0.3129, 0.2311], ["C", "2i", 0.0211, 0.9309, 0.1658], ["C", "2i", 0.0893, 0.2089, 0.8948], ["C", "2i", 0.1055, 0.1135, 0.8392], ["C", "2i", 0.1632, 0.8845, 0.1146], ["C", "2i", 0.1794, 0.7921, 0.0567], ["C", "2i", 0.2529, 0.7497, 0.4668], ["C", "2i", 0.3228, 0.6888, 0.3905], ["C", "2i", 0.3525, 0.7705, 0.5312], ["C", "2i", 0.4074, 0.3359, 0.5574], ["C", "2i", 0.4912, 0.6456, 0.378], ["N", "2i", 0.0513, 0.7509, 0.0546], ["N", "2i", 0.2001, 0.2627, 0.9011], ["N", "2i", 0.2446, 0.3723, 0.5622], ["N", "2i", 0.2985, 0.8312, 0.6052], ["N", "2i", 0.3078, 0.7437, 0.0025], ["N", "2i", 0.4825, 0.2741, 0.4841], ["H", "2i", 0.0083, 1.0051, 0.2086], ["H", "2i", 0.0638, 0.6842, 0.0116], ["H", "2i", 0.1929, 0.3214, 0.9489], ["H", "2i", 0.1761, 0.3826, 0.501], ["H", "2i", 0.1828, 0.4204, 0.6144], ["H", "2i", 0.184, 0.8449, 0.6292], ["H", "2i", 0.2454, 0.6716, 0.3415], ["H", "2i", 0.3026, 0.237, 0.8618], ["H", "2i", 0.3161, 0.6706, 0.9672], ["H", "2i", 0.3787, 0.8426, 0.6484], ["H", "2i", 0.4069, 0.7686, 0.0033], ["H", "2i", 0.4121, 0.2507, 0.4408], ["Br", "2i", 0.0235, 0.8096, 0.4847], ["Br", "2i", 0.0892, 0.7062, 0.8161], ["Br", "2i", 0.1011, 0.5059, 0.3143], ["Br", "2i", 0.3019, 0.047, 0.7724], ["Br", "2i", 0.3056, 0.3886, 0.0723], ["Br", "2i", 0.3342, 0.9479, 0.1201], ["Br", "2i", 0.3614, 0.0898, 0.3619], ["Br", "2i", 0.4083, 0.4482, 0.7202]], "relaxed_in": "r²SCAN+rVV10", "starting_structure": "a measured one from the Crystallography Open Database"}, "values": {"filled_shells": {"Mn 3d": {"electrons_per_atom": 5.3, "centre_eV": -2.04, "lower_mark_eV": -3.2, "upper_mark_eV": -0.4}, "C 2p": {"electrons_per_atom": 2.4, "centre_eV": -6.09, "lower_mark_eV": -10.1, "upper_mark_eV": -1.6}, "N 2p": {"electrons_per_atom": 3.8, "centre_eV": -6.62, "lower_mark_eV": -10.4, "upper_mark_eV": -1.8}, "H 1s": {"electrons_per_atom": 0.5, "centre_eV": -8.06, "lower_mark_eV": -10.1, "upper_mark_eV": -5.1}, "Br 4p": {"electrons_per_atom": 5.3, "centre_eV": -2.45, "lower_mark_eV": -5.0, "upper_mark_eV": -1.1}}, "shares_within_0.3_eV_of_the_valence_band_top_percent": {"C 2p": 43, "N 2p": 27, "Br 4p": 26, "Mn 3d": 3, "the rest": 2}, "shares_within_0.3_eV_of_the_conduction_band_bottom_percent": {"C 2p": 67, "N 2p": 23, "Br 4p": 2, "the rest": 7}, "shares_of_the_highest_filled_state_percent": {"C 2p": 43, "Br 4p": 28, "N 2p": 27, "Mn 3d": 1, "the rest": 1}, "shares_of_the_lowest_empty_state_percent": {"C 2p": 67, "N 2p": 22, "Br 4p": 2, "Mn 3d": 1, "the rest": 8}}, "ground_state": {"method": "r²SCAN+rVV10", "program": "our DFT code", "energy_above_hull_meV_per_atom": 159, "magnetic_order": "antiferromagnetic", "kind_of_order_is_decided_in_this_method": false}, "notes_on_the_results": {"notes": ["What a shell has below the lowest energy that is counted, as in the 2s bands of N, O and F, is left out, so its count can be short. That limit may run through a band here, so the marks and centres of C 2p, N 2p and H 1s may depend on it.", "The remaining notes are on the crystal's structure and ground state.", "The magnetic order is undecided, since the lowest states are too close to rank with confidence."]}, "run_times": {"this_property": ["Our DFT code, r²SCAN+rVV10 single point with density of states (74 atoms, 3×3×3 k-mesh, 210-point k-mesh for the density of states, spin-polarised): 20 min on 16 vCPUs (AMD EPYC)."]}}